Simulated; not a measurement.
{"formula": "Cs3Rb4AgF8", "space_group": "C2/m", "property": "effective masses", "method": {"name": "r²SCAN without spin–orbit coupling or phonons, as the bare bands' conductivity masses, averaged over each edge's carriers at 300 K", "program": "The DFT code and BoltzTraP2 26.3.1", "known_error": "We have no test on bands as narrow as its holes', whose masses depend strongly on the functional, and whose real carriers often hop as small polarons, while in our tests the electrons' masses of 12 semiconductors were 8% off HSE06's."}, "notes": ["A carrier's mass is the harmonic mean over directions.", "The distance to the next band is the least at one k-point, among the states within 0.1 eV of the edge.", "A density-of-states mass gives the effective density of states at 300 K, and can lie under the conductivity mass where a band isn't parabolic.", "Values are capped at 50 mₑ. A heavier mass is only rough, and the interpolation's noise can make it far too light.", "The calculated cell is nearly 4 copies of a smaller one. That folds the bands, so the next band can be the same one, brought from another wavevector.", "The remaining notes are on the crystal's structure and ground state.", "r²SCAN puts Cu's and Ag's filled d levels too high, so such a compound's gap is typically 1 to 2 eV too narrow, and can close."], "structure": {"cell": {"a": 14.077, "b": 8.024, "c": 7.965, "beta": 123.91}, "sites": [["Cs", "2a", 0, 0, 0], ["Cs", "4e", 0.25, 0.25, 0], ["Rb", "2c", 0, 0, 0.5], ["Rb", "2d", 0, 0.5, 0.5], ["Rb", "4f", 0.25, 0.25, 0.5], ["Ag", "2b", 0, 0.5, 0], ["F", "4i", 0.2269, 0, 0.7145], ["F", "4i", 0.2565, 0, 0.269], ["F", "8j", 0.0055, 0.2848, 0.2312]], "relaxed_in": "r²SCAN", "starting_structure": "a calculated one from the Alexandria database"}, "values": {"electron_mass_mₑ": 0.66, "electron_masses_by_direction_mₑ": {"at 23° from the normal to the ab plane": 0.71, "across that direction": 0.64}, "electron_density_of_states_mass_mₑ": 0.64, "effective_density_of_conduction_states_at_300_K_per_cm3": 1.3e+19, "distance_to_the_next_conduction_band_eV": 1.48, "hole_mass_mₑ": 50, "hole_masses_by_direction_mₑ": {"along c": 34, "along b": 34, "normal to the bc plane": "over 50"}, "hole_density_of_states_mass_mₑ": 21, "effective_density_of_valence_states_at_300_K_per_cm3": 2.4e+21, "distance_to_the_next_valence_band_eV": 0.77}, "ground_state": {"method": "r²SCAN", "program": "dft", "energy_above_hull_meV_per_atom": 53, "magnetic_order": "none"}, "notes_on_the_results": {"notes": ["Holes: 33.6 mₑ along c, 34.0 along b and 910 normal to the bc plane, with a harmonic mean of 49.8. Their density-of-states mass, with all bands and valleys, is 20.8 mₑ. At the edge's own wavevector, the next band lies 0.82 eV lower. Among the states within 0.1 eV of the edge, that vertical distance falls to about 0.77 eV."]}, "run_times": {"this_property": ["r²SCAN single point with band energies, 5 runs (16 atoms, 3×3×3 k-mesh): from 5 s (bands at 46 k-points) to 29 s (bands at 320 k-points) on 16 vCPUs, summing to 91 s.", "r²SCAN single point with band energies (16 atoms, 3×3×3 k-mesh, bands at 1 k-point): 9 s on 4 vCPUs (Intel Xeon).", "BoltzTraP2, band interpolation and Boltzmann transport (16 atoms, 2 bands, 248 irreducible k-points): 3 s on 4 vCPUs (Intel Xeon).", "Together these used 25 vCPU-minutes."]}}